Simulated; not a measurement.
{"formula": "La3CuGeSe7", "space_group": "P6_3", "property": "an insulator's band gap by Slater's half-occupation idea, a semilocal stand-in for GW", "method": {"name": "the DFT-1/2 method, starting from the crystal as relaxed in r²SCAN+rVV10", "program": "VASP 6.6.1; Quantum ESPRESSO 7.5 for the free atoms' tabulated potentials", "run_in": "PBEsol-1/2", "in_general": "Ferreira, Marques and Teles's method (2008) adds to PBEsol the change in an atom's potential on losing half an electron, cut off to give the widest gap. It is self-consistent, without spin–orbit coupling. Against Tran and Blaha's measured gaps (2017), ours average 0.3 eV too wide for 32 semiconductors (at worst 1.0), and too narrow for five wide-gap oxides (0.5), seven wide-gap halides (1.0), and copper(I) oxide and halides (0.9). Quantum ESPRESSO's atomic code gives that change in the potential, and VASP the levels. Our own scripts trim the change, add it to the PAW data, choose the shells and radii, and find the band edges.", "caveats": ["The compounds of copper(I) that we compared with measurement have much Cu d at the top too. On average the gaps of three halides and an oxide came out 0.9 eV too narrow, and those of six chalcopyrites with S, Se or Te 0.3 eV.", "Its base functional and its rule for d shells were kept here partly because the alternatives overshot measured gaps further, and this crystal may have been among those compared."]}, "caution": "Some of these results are doubtful; see the notes after them.", "values": {"band_gap_in_PBEsol-1/2_in_eV": 1.9, "excess_of_the_least_direct_gap_over_the_band_gap_in_PBEsol-1/2_in_eV": 0.03}, "structure": {"cell": {"a": 10.718, "c": 6.154}, "sites": [["La", "6c", 0.1306, 0.3562, 0], ["Cu", "2a", 0, 0, 0.0274], ["Ge", "2b", "1/3", "2/3", 0.4147], ["Se", "2b", "1/3", "2/3", 0.7924], ["Se", "6c", 0.0926, 0.2524, 0.5165], ["Se", "6c", 0.1006, 0.5797, 0.2644]], "relaxed_in": "r²SCAN+rVV10", "starting_structure": "a measured one from the Crystallography Open Database"}, "notes_on_the_results": {"notes": ["Band gap in PBEsol-1/2, by VASP, on the structure that r²SCAN+rVV10 gave: 1.90 eV, indirect, from a point near k = (0, 0, 0.14) to a point near k = (0, 0, 0.35). At their nearest, the two edges' k-points lie 0.21 Å⁻¹ apart. The least direct gap is 1.93 eV, at a point near k = (0, 0, 0.32). Here k is in the reciprocal axes of the conventional cell.", "In plain PBEsol, the valence top's projection on the atoms' orbitals is 63% Se p and 23% Cu d. Cu 3d held at least a quarter of the top at a later stage, once another shell had been corrected. Half an electron was taken from each of Se 4p and Cu 3d.", "The radii were scanned on a coarser k-mesh, where plain PBEsol gives a gap of 1.22 eV. Each shell was scanned with the other kept shells corrected. With Se 4p's potential cut off at 1.56, 1.82 and 2.13 Å, the gap is 1.82, 1.90 and 1.83 eV, against 1.30 without it, so 1.83 Å was taken, at the peak of a curve through those. With Cu 3d's potential cut off at 1.21, 1.42 and 1.66 Å, the gap is 1.89, 1.90 and 1.90 eV, against 1.33 without it, so 1.44 Å was taken, at the peak of a curve through those.", "With the correction, the projection is 61% Se p and 30% Cu d at the valence top, and 39% Se p, 35% Ge s and 11% La f at the conduction bottom. Both edges have much Se p in them. The correction lowers all of a shell's orbitals alike, so the method is unreliable for such a gap. The compounds of copper(I) that we compared with measurement have much Cu d at the top too. On average the gaps of three halides and an oxide came out 0.9 eV too narrow, and those of six chalcopyrites with S, Se or Te 0.3 eV.", "Band gap in r²SCAN+rVV10 itself, by our DFT code in the ground state: 1.53 eV, indirect, from a point near k = (0, 0, 0.14) to a point near k = (0, 0, 0.35)."], "on_the_method": {"caveats": ["With the correction, the projection is 61% Se p and 30% Cu d at the valence top, and 39% Se p, 35% Ge s and 11% La f at the conduction bottom. Both edges have much Se p in them. The correction lowers all of a shell's orbitals alike, so the method is unreliable for such a gap."]}}, "run_times": {"this_calculation": ["VASP, PBEsol-1/2 ground state and band-edge search, with the coarser runs that choose the correction (24 atoms, 36 k-points): 55 min on 16 vCPUs (AMD EPYC)."]}}